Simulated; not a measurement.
{"formula": "Ba2Ca2As2O", "space_group": "I4/mmm", "property": "infrared spectrum", "method": {"name": "r²SCAN+rVV10, from the harmonic vibrations at Γ and the Born charges, with the response to a field in r²SCAN", "program": "dft", "known_error": "In our tests of r²SCAN on 200 measured infrared and Raman lines of 41 crystals, half of the frequencies were within 1.6% and nine in ten within 7%, soft ones worst, but no intensity was compared with a measurement."}, "notes": ["By symmetry, the optical modes are 2A1g + 2Eg, seen in Raman spectra alone; 3A2u + 4Eu, seen in infrared spectra alone; and B2u, seen in neither.", "Only a few kinds of bond are examined in naming a mode's motion, so it may also stretch others.", "The lines are at their harmonic, transverse frequencies. Stability away from Γ wasn't calculated. Intensities are areas, averaged over directions and for a mole of the formula as it's written. A relative one has the largest as 100, and is null where symmetry forbids the line. Brackets give the direction of the field that is absorbed. Only the main shares of the kinetic energy are given."], "caution": "The crystal's structure or ground state is in some doubt; see the notes after the results.", "values": {"infrared_active_lines": 7, "strongest_line_cm-1": 335, "its_intensity_km_per_mol": 1361, "total_intensity_km_per_mol": 3675, "highest_polar_longitudinal_frequency_cm-1": 375, "lines": [{"frequency_cm-1": 69, "symmetry": "Eg", "relative_intensity": null, "raman_active": true, "kinetic_energy": "Ba 78%, As 22%"}, {"frequency_cm-1": 92, "symmetry": "Eu (⊥ c)", "relative_intensity": 21, "raman_active": false, "kinetic_energy": "Ba 46%, As 27%, Ca 24%"}, {"frequency_cm-1": 100, "symmetry": "A1g", "relative_intensity": null, "raman_active": true, "kinetic_energy": "Ba 95%"}, {"frequency_cm-1": 103, "symmetry": "A2u (∥ c)", "relative_intensity": 31, "raman_active": false, "kinetic_energy": "As 50%, Ba 42%"}, {"frequency_cm-1": 118, "symmetry": "Eg", "relative_intensity": null, "raman_active": true, "kinetic_energy": "As 78%, Ba 22%"}, {"frequency_cm-1": 136, "symmetry": "Eu (⊥ c)", "relative_intensity": 64, "raman_active": false, "kinetic_energy": "Ca 54%, As 44%"}, {"frequency_cm-1": 145, "symmetry": "B2u", "relative_intensity": null, "raman_active": false, "kinetic_energy": "Ca 100%"}, {"frequency_cm-1": 150, "symmetry": "A1g", "relative_intensity": null, "raman_active": true, "kinetic_energy": "As 95%"}, {"frequency_cm-1": 171, "symmetry": "A2u (∥ c)", "relative_intensity": 1, "raman_active": false, "kinetic_energy": "Ca 47%, O 29%, As 21%"}, {"frequency_cm-1": 244, "symmetry": "Eu (⊥ c)", "relative_intensity": 9, "raman_active": false, "kinetic_energy": "Ca 91%"}, {"frequency_cm-1": 298, "symmetry": "A2u (∥ c)", "relative_intensity": 44, "raman_active": false, "kinetic_energy": "O 61%, Ca 36%"}, {"frequency_cm-1": 335, "symmetry": "Eu (⊥ c)", "relative_intensity": 100, "raman_active": false, "kinetic_energy": "O 84%, Ca 16%", "motion": "stretches Ca–O"}]}, "structure": {"cell": {"a": 4.692, "c": 16.899}, "sites": [["Ba", "4e", 0, 0, 0.1691], ["Ca", "4c", 0, 0.5, 0], ["As", "4e", 0, 0, 0.375], ["O", "2a", 0, 0, 0]], "relaxed_in": "r²SCAN+rVV10", "starting_structure": "a calculated one, made by putting other elements into a structure from the Materials Project or the Crystallography Open Database and relaxing it with the learned potential PET-OMat"}, "ground_state": {"method": "r²SCAN+rVV10", "program": "dft", "energy_above_hull_meV_per_atom": 0, "magnetic_order": "none"}, "notes_on_the_results": {"notes": ["The Born charges, as means over directions and each element's atoms, are 2.63 for Ba, 2.27 for Ca, −3.36 for As and −3.07 for O.", "The remaining notes are on the crystal's structure and ground state.", "At its size, the gap in r²SCAN+rVV10 is typically 20 to 40% too narrow, by our tests, and can be under half the real one."]}, "run_times": {"this_property": ["r²SCAN+rVV10 finite-difference Γ-point phonons with their ground state (7 atoms, 243 k-points): 47 s on 16 vCPUs (AMD EPYC).", "r²SCAN DFPT permittivity and Born charges with their ground state (7 atoms, 243 k-points, 576-point k-mesh for the density and further k-points of its own for the field's response): 33 s on 16 vCPUs (AMD EPYC).", "Together these used 21 vCPU-minutes."]}}